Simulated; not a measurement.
{"formula": "Y5Ga3", "space_group": "C2/m", "property": "relaxed structure and formation energy", "method": {"name": "r²SCAN", "program": "dft", "known_error": "On alloys and other crystals with few anions or none in our tests, it missed measured formation enthalpies by 0.05 eV per atom and volumes by 1.5% on average. Its competing phases and elements may have used one too. Put on one zero, their energies agreed within 0.13 meV per atom in nine of ten, but about one magnetic run in fifty ended in another state."}, "notes": ["A learned potential took the relaxation's first steps, and DFT finished it. No distortion of lower symmetry was looked for, except any that an order of spins or orbitals brings, so the crystal may be unstable against one.", "The hull is built from a list of measured and predicted phases of these elements, in the same method. Most of those were relaxed by a learned potential and then loosely by DFT, which in a few left the potential's cell as it was.", "In our tests the cohesive energies of 22 transition metals missed by 0.4 eV per atom on average, and a compound carries its elements' errors in proportion.", "The states at the Fermi level are averaged over about 0.1 eV.", "A label such as Y1 counts that element's sites, in the structure's order."], "caution": "Some of these results are doubtful; see the notes after them.", "values": {"formation_energy_eV_per_atom": -0.597, "energy_above_hull_meV_per_atom": 16, "cohesive_energy_eV_per_atom": 4.24, "band_gap_eV": 0.0, "states_at_fermi_level_per_eV_per_atom": 0.67, "unenhanced_sommerfeld_coefficient_mJ_per_K2_per_mol_of_atoms": 1.58, "density_g_per_cm3": 5.17, "volume_Å3_per_atom": 26.23, "magnetic_order": "ferromagnetic", "kind_of_order_is_decided_in_this_method": true, "net_moment_μB_per_formula_unit": 0.42, "dimensions_of_bonding": 3, "is_polar": false, "nearest_neighbours_Å": {"Ga–Ga": 2.83, "Y–Ga": 3.01}, "neighbours": {"Y1": "6 Ga (2 at 3.02, 2 at 3.10 and 2 at 3.18 Å) and 6 Y (2 at 3.36, 2 at 3.59 and 2 at 3.63 Å)", "Y2": "6 Ga (2 at 3.03, 2 at 3.09 and 2 at 3.28 Å) and 6 Y (2 at 3.36, 2 at 3.55 and 2 at 3.75 Å)", "Y3": "4 Ga (2 at 3.03, 1 at 3.10 and 1 at 3.11 Å) and 10 Y at 3.61 to 3.94 Å", "Y4": "4 Ga (1 at 3.01, 2 at 3.07 and 1 at 3.19 Å) and 9 Y at 3.55 to 3.94 Å", "Ga1": "1 Ga at 2.83 Å and 8 Y at 3.07 to 3.11 Å", "Ga2": "8 Y at 3.01 to 3.28 Å and 1 Ga at 3.20 Å"}, "lowest_mixture_of_other_formulas": [{"formula": "Y3Ga2", "space_group": "I4/mcm", "share_of_atoms": 0.938, "formation_energy_eV_per_atom": -0.653, "structure_is_from": "the Materials Project"}, {"formula": "Y", "share_of_atoms": 0.062}], "energy_above_that_mixture_meV_per_atom": 16}, "measured": ["Measured on Y5Ga3 (P4/ncc): volume 25.85 Å³/atom (diffraction)."], "structure": {"cell": {"a": 8.623, "b": 14.749, "c": 6.603, "beta": 91.55}, "sites": [["Y", "4g", 0, 0.1445, 0], ["Y", "4h", 0, 0.1866, 0.5], ["Y", "4i", 0.2691, 0, 0.2824], ["Y", "8j", 0.1288, 0.3787, 0.228], ["Ga", "4i", 0.0886, 0, 0.6834], ["Ga", "8j", 0.1991, 0.2981, 0.7918]], "relaxed_in": "r²SCAN", "before_relaxation": {"source": "a calculated one from the Materials Cloud three-dimensional crystals database, as copied in the data set Massive Atomic Diversity", "space_group": "C2/m", "cell": {"a": 8.528, "b": 14.585, "c": 6.463, "beta": 91.56}, "sites": [["Y", "4g", 0, 0.1418, 0], ["Y", "4h", 0, 0.1877, 0.5], ["Y", "4i", 0.2686, 0, 0.2744], ["Y", "8j", 0.128, 0.3801, 0.2334], ["Ga", "4i", 0.089, 0, 0.6814], ["Ga", "8j", 0.1988, 0.297, 0.7976]]}}, "notes_on_the_results": {"notes": ["The formation energy is relative to hcp Y (ferromagnetic in r²SCAN, unlike the real metal; the moments lower it by about 40 meV per atom) and α-Ga.", "Another structure of this formula, a measured one (COD 1528255) in space group P4/ncc, lies 6 meV per atom below the crystal. That structure has a formation energy of −0.602 eV per atom and 25.8 Å³ per atom, and is listed with 32 atoms in its primitive cell. On its own mesh of k-points, that structure's gap is zero in r²SCAN.", "The relaxed crystal is itself among the listed phases, one built by analogy with a form of Tm₅Ga₃.", "DFT often gives a metal weak moments that the real one lacks, so this one's may not be real."]}, "run_times": {"relaxation_and_ground_state": ["r²SCAN single point (16 atoms, 24 k-points, spin-polarised): 45 s on 4 vCPUs (AMD EPYC).", "r²SCAN single point, 13 runs: from 8 s (16 atoms, 120 k-points, light settings) to 2.6 min (16 atoms, 252 k-points, spin-polarised) on 16 vCPUs (AMD EPYC), summing to 10 min.", "r²SCAN relaxation, 3 runs (16 atoms): from 17 s (90 k-points, 5 steps) to 84 s (90 k-points, spin-polarised, 7 steps) on 16 vCPUs (AMD EPYC), summing to 2.3 min.", "r²SCAN single point with band energies (16 atoms, 252 k-points, bands at 164 k-points, spin-polarised): 2.1 min on 16 vCPUs (AMD EPYC).", "Together these used 3.9 vCPU-hours."]}}